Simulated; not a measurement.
{"formula": "AcNpO5", "space_group": "Immm", "property": "magnetic ground state among collinear orders", "method": {"name": "r²SCAN", "program": "dft", "known_error": "On compounds of Ce, Yb and the actinides in our tests, it told rightly whether a magnet has a net moment or is an antiferromagnet in 29 of 41, and gave moments to 30 of 43 that have no magnetic order."}, "notes": ["The values leave out spin–orbit coupling.", "Where empty 5f levels set the gap, that in r²SCAN can be far narrower than a hybrid functional's, and we haven't tested it against measurement.", "With spin–orbit coupling a gap in r²SCAN is usually too narrow, so it needn't be nearer the real one than the gap without."], "values": {"magnetic_order": "none", "kind_of_order_is_decided_in_this_method": true, "net_moment_μB_per_formula_unit": 0.0}, "structure": {"cell": {"a": 4.241, "b": 6.831, "c": 8.757}, "sites": [["Ac", "2a", 0, 0, 0], ["Np", "2c", 0.5, 0.5, 0], ["O", "2d", 0.5, 0, 0.5], ["O", "4h", 0, 0.2949, 0.5], ["O", "4i", 0, 0, 0.2845]], "relaxed_in": "r²SCAN", "starting_structure": "a calculated one from the Alexandria database"}, "ground_state": {"method": "r²SCAN", "program": "dft", "energy_above_hull_meV_per_atom": 0}, "notes_on_the_results": {"notes": ["No moments survive from a start with parallel spins."]}}